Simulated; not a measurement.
{"formula": "Ba2MgZn3", "space_group": "Cmcm", "property": "plasma frequency and Fermi velocity", "method": {"name": "r²SCAN", "program": "The DFT code and BoltzTraP2 26.3.1", "known_error": "In our tests on 28 metals, its plasma frequencies missed the measured ones by 13% in the median and were mostly too high, most of all in the magnets Fe and FeSn, at 1.7 and 2.6 times the measured."}, "notes": ["BoltzTraP2 interpolated the bands from 1769 irreducible k-points. The sums over the Fermi surface are at 300 K, without spin–orbit coupling. The plasma frequency is Drude's, unscreened. All electrons are taken to have one mean free path λ, which isn't calculated. Correlations that make electrons heavier are left out."], "values": {"plasma_frequency_eV": 2.78, "rms_fermi_velocity_1e5_m_per_s": 3.99, "resistivity_times_mean_free_path_1e-16_ohm_m2": 27.9, "lowest_plasma_frequency_eV": 1.4, "highest_plasma_frequency_eV": 3.61, "resistivity_times_mean_free_path_along_best_axis_1e-16_ohm_m2": 17.6, "resistivity_times_mean_free_path_along_worst_axis_1e-16_ohm_m2": 85.2}, "structure": {"cell": {"a": 16.341, "b": 8.055, "c": 5.347}, "sites": [["Ba", "8g", 0.1593, 0.3162, 0.25], ["Mg", "4c", 0, 0.674, 0.25], ["Zn", "4a", 0, 0, 0], ["Zn", "8g", 0.1316, 0.9169, 0.25]], "relaxed_in": "r²SCAN", "starting_structure": "a calculated one from the Alexandria database"}, "ground_state": {"method": "r²SCAN", "program": "dft", "energy_above_hull_meV_per_atom": 42, "magnetic_order": "none"}, "notes_on_the_results": {"notes": ["The plasma frequency is 3.61 eV along c, 2.87 along b and 1.40 along a, with a root mean square of 2.78. On their own k-mesh, these sums have 0.55 states per eV and atom at the Fermi level.", "The resistivity times λ is 17.6 × 10⁻¹⁶ Ω m² along c, 25.7 along b and 85.2 along a, with a harmonic mean of 27.9."]}, "run_times": {"this_property": ["r²SCAN single point with band energies, 9 runs (12 atoms, 120 k-points): from 10 s (bands at 44 k-points) to 77 s (bands at 1,769 k-points) on 16 vCPUs (AMD EPYC), summing to 4.1 min.", "BoltzTraP2, band interpolation and Boltzmann transport, 5 runs (12 atoms, 6 bands): from 2 s (106 irreducible k-points) to 19 s (1,769 irreducible k-points) on 4 vCPUs (AMD EPYC), summing to 33 s.", "Together these used 67 vCPU-minutes."]}}